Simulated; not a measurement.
{"formula": "Ce8C3O4N", "space_group": "R-3m", "property": "orbital make-up of the electronic states", "method": {"name": "r²SCAN, with Löwdin's projections of the states", "program": "our DFT code", "known_error": "In our tests on 61 crystals, our DFT code and VASP agreed within 0.05 eV on a centre and 1 point on a share nine times in ten, but another choice of orbitals often changes a share by 10 to 60% of itself, and typically moves a centre by 0.1 eV, or by 0.3 for an early metal's d and 0.7 for a metal's p."}, "notes": ["Our DFT code projects the states on free atoms' orbitals, made orthogonal by Löwdin's method, and our own script averages over energy, so counts and shares are approximate.", "A shell's centre is the mean energy of the middle 80% of its filled states, over all its element's atoms, and its marks are the means around their 10% and 90% points. Its count includes its share of the bonds, so a formally empty shell has one too.", "What a shell has below the lowest energy that is counted, as in the 2s bands of N, O and F, is left out, so its count can be short.", "Energies are from the Fermi level, and states are counted down to −12 eV. A shell may have gaps between its marks, so its centre is a mean and needn't be a level. Weight in a distant band can pull a mark far out, and the centre too.", "Densities of states are of both spins, and are converged to about 5%, except beside narrow peaks and in dips. Those at the Fermi level are averaged over about 0.1 eV, so beside a steep edge they take in its tail.", "The rest of the states lies in shells that aren't named, such as most elements' outer s, or in no orbital, as between the atoms. Most metals' empty p shells aren't projected on, so their neighbours' counts and shares take in part of that weight.", "The d shell of Ce is wide enough to take in part of the neighbours' states, so its weight in the filled states and at the Fermi level can be too high.", "These states are calculated without spin–orbit coupling, which would split Ce 4f.", "The remaining notes are on the crystal's structure and ground state.", "r²SCAN leaves the 4f electron of trivalent Ce at the Fermi level, which can make an insulator a metal. A partly filled 4f shell has several states in r²SCAN, and a calculation can end in one that is up to 0.1 eV per atom above the lowest.", "r²SCAN can give a metal moments that are too large, or that the real one lacks, and can choose the wrong order."], "caution": "The crystal's structure or ground state is in some doubt; see the notes after the results.", "structure": {"cell": {"a": 7.27, "c": 17.597}, "sites": [["Ce", "6c", 0, 0, 0.2497], ["Ce", "18h", 0.1661, 0.8339, 0.5825], ["C", "9d", 0.5, 0, 0.5], ["O", "3a", 0, 0, 0], ["O", "9e", 0.5, 0, 0], ["N", "3b", 0, 0, 0.5]], "relaxed_in": "r²SCAN", "starting_structure": "a calculated one from the Alexandria database"}, "values": {"filled_shells": {"Ce 5d": {"electrons_per_atom": 1.8, "centre_eV": -2.73, "lower_mark_eV": -6.9, "upper_mark_eV": -0.6}, "Ce 4f": {"electrons_per_atom": 1.1, "centre_eV": -0.69, "lower_mark_eV": -3.2, "upper_mark_eV": -0.1}, "C 2p": {"electrons_per_atom": 3.0, "centre_eV": -1.62, "lower_mark_eV": -2.2, "upper_mark_eV": -1.2}, "O 2p": {"electrons_per_atom": 4.7, "centre_eV": -4.96, "lower_mark_eV": -5.2, "upper_mark_eV": -4.0}, "N 2p": {"electrons_per_atom": 3.9, "centre_eV": -2.9, "lower_mark_eV": -3.6, "upper_mark_eV": -2.5}}, "states_at_the_fermi_level_per_eV_per_atom": 0.69, "mean_states_per_eV_per_atom_in_ranges_from_the_fermi_level": {"−1.5 to 0 eV": 0.6, "−0.3 to 0 eV": 0.91, "0 to 0.3 eV": 0.73, "0 to 1.5 eV": 3.35}, "shares_at_the_fermi_level_percent": {"Ce 4f": 80, "Ce 5d": 17, "C 2p": 1, "O 2p": 1, "the rest": 1}, "states_at_the_fermi_level_per_eV_per_atom_of_its_element": {"Ce 5d": 0.24, "Ce 4f": 1.11, "C 2p": 0.043, "O 2p": 0.017, "N 2p": 0.023}}, "ground_state": {"method": "r²SCAN", "program": "our DFT code", "energy_above_hull_meV_per_atom": 1, "magnetic_order": "antiferromagnetic", "kind_of_order_is_decided_in_this_method": false}, "notes_on_the_results": {"notes": ["Within 1.5 eV of the Fermi level the density of states, per eV and atom and averaged over about 0.1 eV, is highest (6.63) at +1.10 eV. Within 1.5 eV of the Fermi level it is lowest (0.13) at −1.00 eV.", "The remaining notes are on the crystal's structure and ground state.", "The magnetic order is undecided, since the lowest states are too close to rank with confidence."]}, "run_times": {"this_property": ["Our DFT code, r²SCAN single point with density of states (32 atoms, 100 k-points, 567-point k-mesh for the density of states, spin-polarised): 26 min on 16 vCPUs (Intel Xeon)."]}}